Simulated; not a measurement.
{"formula": "TiV2Pd", "space_group": "P4_2/mmc", "property": "altermagnetism and spin splitting", "method": {"name": "r²SCAN", "program": "dft", "known_error": "Its classing of a given order agreed with a second analysis for all 137 antiferromagnets in our tests, so it is as sure as the calculated order and structure."}, "notes": ["The remaining notes are on the crystal's structure and ground state.", "r²SCAN can give a metal moments that are too large, or that the real one lacks, and can choose the wrong order."], "caution": "The crystal's structure or ground state is in some doubt; see the notes after the results.", "values": {"is_altermagnet": false, "largest_spin_moment_within_a_sphere_μB": 1.0}, "structure": {"cell": {"a": 4.866, "c": 4.922}, "sites": [["Ti", "2e", 0, 0, 0.25], ["V", "4k", 0.2508, 0.5, 0.5], ["Pd", "2c", 0, 0.5, 0]], "relaxed_in": "r²SCAN", "starting_structure": "a calculated one from the Open Quantum Materials Database"}, "ground_state": {"method": "r²SCAN", "program": "dft", "energy_above_hull_meV_per_atom": 65, "magnetic_order": "antiferromagnetic"}, "notes_on_the_results": {"notes": ["In the calculated order, spins are opposed in all of the V–V pairs at 2.43 Å and in half at 3.00 Å. The real crystal's pattern can be another.", "It isn't an altermagnet, since an inversion takes one spin's atoms to the other's, which makes the two spins' bands the same at every k-point. None of the orders that were searched is one.", "The remaining notes are on the crystal's structure and ground state.", "In its magnetic order, a distortion strains the crystal by up to 0.2%, which is averaged out in the structure that is given."]}}